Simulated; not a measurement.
{"formula": "C6O2F4", "space_group": "P2_1/c", "property": "orbital make-up of the electronic states", "method": {"name": "r²SCAN+rVV10, with Löwdin's projections of the states", "program": "our DFT code", "known_error": "In our tests on 61 crystals, our DFT code and VASP agreed within 0.05 eV on a centre and 1 point on a share nine times in ten, but another choice of orbitals often changes a share by 10 to 60% of itself, and typically moves a centre by 0.1 eV, or by 0.3 for an early metal's d and 0.7 for a metal's p."}, "notes": ["Our DFT code projects the states on free atoms' orbitals, made orthogonal by Löwdin's method, and our own script averages over energy, so counts and shares are approximate.", "A shell's centre is the mean energy of the middle 80% of its filled states, over all its element's atoms, and its marks are the means around their 10% and 90% points. Its count includes its share of the bonds, so a formally empty shell has one too.", "What a shell has below the lowest energy that is counted, as in the 2s bands of N, O and F, is left out, so its count can be short.", "Energies are from the valence-band top, and states are counted down to −12 eV. A shell may have gaps between its marks, so its centre is a mean and needn't be a level. Weight in a distant band can pull a mark far out, and the centre too.", "The shares of the highest filled and the lowest empty state are means over any states that are degenerate with them. Those within 0.3 eV can differ, since a flatter band nearby can outweigh that state.", "The rest of the states lies in shells that aren't named, such as most elements' outer s, or in no orbital, as between the atoms."], "caution": "The crystal's structure or ground state is in some doubt; see the notes after the results.", "structure": {"cell": {"a": 6.542, "b": 5.161, "c": 8.63, "beta": 109.07}, "sites": [["C", "4e", 0.0569, 0.2234, 0.1048], ["C", "4e", 0.1696, 0.6681, 0.494], ["C", "4e", 0.2228, 0.0386, 0.0931], ["O", "4e", 0.1041, 0.0833, 0.6901], ["F", "4e", 0.3139, 0.6664, 0.9768], ["F", "4e", 0.4237, 0.0916, 0.1819]], "relaxed_in": "r²SCAN+rVV10", "starting_structure": "a measured one from the Crystallography Open Database"}, "values": {"filled_shells": {"C 2p": {"electrons_per_atom": 2.1, "centre_eV": -5.78, "lower_mark_eV": -9.9, "upper_mark_eV": -0.4}, "O 2p": {"electrons_per_atom": 4.5, "centre_eV": -3.22, "lower_mark_eV": -6.5, "upper_mark_eV": -0.7}, "F 2p": {"electrons_per_atom": 5.2, "centre_eV": -5.71, "lower_mark_eV": -8.9, "upper_mark_eV": -3.0}}, "shares_within_0.3_eV_of_the_valence_band_top_percent": {"C 2p": 66, "F 2p": 27, "O 2p": 4, "the rest": 2}, "shares_within_0.3_eV_of_the_conduction_band_bottom_percent": {"C 2p": 56, "O 2p": 36, "F 2p": 6, "the rest": 2}, "shares_of_the_highest_filled_state_percent": {"C 2p": 67, "F 2p": 28, "O 2p": 4, "the rest": 1}, "shares_of_the_lowest_empty_state_percent": {"C 2p": 57, "O 2p": 35, "F 2p": 6, "the rest": 2}}, "ground_state": {"method": "r²SCAN+rVV10", "program": "our DFT code", "energy_above_hull_meV_per_atom": 407, "magnetic_order": "none"}, "notes_on_the_results": {"notes": ["The remaining notes are on the crystal's structure and ground state.", "Its volume ends 6% smaller than in the measured structure from which it began. The calculation leaves out thermal and zero-point expansion.", "In our tests on crystals of molecules, so narrow a gap in r²SCAN+rVV10 was typically 25 to 40% narrower than HSE06's, which may itself be too narrow."]}, "run_times": {"this_property": ["Our DFT code, r²SCAN+rVV10 single point with density of states (24 atoms, 60 k-points, 693-point k-mesh for the density of states): 28 s on 16 vCPUs (AMD EPYC)."]}}